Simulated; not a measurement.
{"formula": "BaInNbO5", "space_group": "C2/c", "property": "relaxed structure and formation energy", "method": {"name": "r²SCAN", "program": "dft", "known_error": "On oxides and halides in our tests, it missed measured formation enthalpies by 0.07 eV per atom and volumes by 1% on average. Its competing phases and elements may have used any of our builds. Put on one zero, their energies agreed within 0.13 meV per atom in nine of ten, but about one magnetic run in fifty ended in another state."}, "notes": ["The hull is built from a list of measured and predicted phases of these elements, in the same method. Most of those were relaxed by a learned potential and then loosely by DFT, which in a few left the potential's cell as it was.", "In our tests the cohesive energies of 22 transition metals missed by 0.4 eV per atom on average, and a compound carries its elements' errors in proportion.", "A label such as O1 counts that element's sites, in the structure's order.", "The formation energy is relative to bcc Ba, tetragonal In, bcc Nb and O₂ molecules.", "Our list of phases has no other structure of this formula, so none was compared.", "In a wide-gap oxide of Ti, V, Nb, Ta, Mo or W, the gap in r²SCAN is typically 0 to 15% below the measured edge of absorption, by our tests."], "caution": "Some of these results are doubtful; see the notes after them.", "values": {"formation_energy_eV_per_atom": -2.66, "energy_above_hull_meV_per_atom": 108, "cohesive_energy_eV_per_atom": 5.79, "band_gap_eV": 3.06, "gap_is_direct": true, "least_direct_gap_eV": 3.06, "density_g_per_cm3": 5.62, "volume_Å3_per_atom": 15.69, "magnetic_order": "none", "dimensions_of_bonding": 3, "is_polar": false, "nearest_neighbours_Å": {"Nb–O": 1.98, "In–O": 2.04, "Ba–O": 2.7}, "neighbours": {"Ba": "9 O (7 at 2.70 to 2.77 and 2 at 3.65 Å) and 1 In at 3.57 Å [2 more O at 3.87 Å]", "In": "4 O (2 at 2.04 and 2 at 2.05 Å) [InO₄ tetrahedron, angles 101 to 114°]", "Nb": "6 O (2 at 1.98, 2 at 1.99 and 2 at 2.01 Å) [NbO₆ octahedron]", "O1": "2 Nb at 1.98 Å (153° apart) and 1 Ba at 2.74 Å", "O2": "1 Nb at 2.01 Å, 1 In at 2.04 Å (Nb–O–In 125°) and 2 Ba at 2.70 and 2.73 Å", "O3": "1 Nb at 1.99 Å, 1 In at 2.05 Å (Nb–O–In 145°) and 2 Ba at 2.77 and 3.65 Å"}, "shortest_distances_of_other_pairs_Å": {"In–Nb": 3.59, "Ba–Nb": 3.74, "Nb–Nb": 3.86}, "lowest_mixture_of_other_formulas": [{"formula": "Ba5Nb4O15", "space_group": "P-3m1", "share_of_atoms": 0.5, "formation_energy_eV_per_atom": -3.21, "structure_is_from": "the Materials Project"}, {"formula": "In2O3", "space_group": "Ia-3", "share_of_atoms": 0.312, "formation_energy_eV_per_atom": -1.851, "structure_is_from": "the Materials Project"}, {"formula": "BaNb2O6", "space_group": "P2_1/c", "share_of_atoms": 0.188, "formation_energy_eV_per_atom": -3.121, "structure_is_from": "the Materials Project"}], "energy_above_that_mixture_meV_per_atom": 108}, "structure": {"cell": {"a": 7.225, "b": 9.796, "c": 7.72, "beta": 113.23}, "sites": [["Ba", "4e", 0, 0.3269, 0.25], ["In", "4e", 0, 0.6913, 0.25], ["Nb", "4a", 0, 0, 0], ["O", "4e", 0, 0.0469, 0.25], ["O", "8f", 0.0943, 0.1912, 0.5829], ["O", "8f", 0.2146, 0.4414, 0.9186]], "relaxed_in": "r²SCAN", "before_relaxation": {"source": "a guess, made by putting other elements into a known structure and scaling its cell", "space_group": "C2/c", "cell": {"a": 7.36, "b": 9.768, "c": 7.94, "beta": 114.54}, "sites": [["Ba", "4e", 0, 0.3286, 0.25], ["In", "4e", 0, 0.6861, 0.25], ["Nb", "4a", 0, 0, 0], ["O", "4e", 0, 0.0603, 0.25], ["O", "8f", 0.094, 0.2017, 0.5986], ["O", "8f", 0.2012, 0.4421, 0.9095]]}}, "notes_on_the_results": {"notes": ["DFT reaches this structure both by itself and after a learned potential has taken the relaxation's first steps. No distortion of lower symmetry was looked for, except any that an order of spins or orbitals brings, so the crystal may be unstable against one.", "In a separate calculation of its elastic constants at 0 K, a strain lowered the structure's energy, so it came out mechanically unstable. These values are for it undistorted.", "Through its 9 O, Ba shares edges with 4 Ba, 3 In and 4 Nb, and corners with 2 In and 2 Nb. Through its 4 O, In shares edges with 3 Ba, and corners with 2 Ba and 4 Nb. Through its 6 O, Nb shares edges with 4 Ba, and corners with 2 Ba, 4 In and 2 Nb (Nb–O–Nb 153°).", "No moments survive from a start with parallel spins.", "The band gap is direct, at Γ. The valence bands are as high at a point near k = (0.29, 0, −0.13), to within 0.01 eV. Here k is in the reciprocal axes of the conventional cell."]}, "run_times": {"relaxation_and_ground_state": ["The learned potential PET-MAD, first guess at the structure, which DFT may not use (16 atoms): 15 s on 4 vCPUs (AMD EPYC).", "r²SCAN single point, 2 runs (16 atoms, spin-polarised): 14 s (36 k-points) and 16 s (45 k-points) on 4 vCPUs (AMD EPYC).", "r²SCAN single point (16 atoms, 180 k-points): 10 s on 16 vCPUs (AMD EPYC).", "r²SCAN relaxation (16 atoms, 45 k-points, 5 steps): 10 s on 16 vCPUs (AMD EPYC).", "r²SCAN relaxation (16 atoms, 24 k-points, 5 steps): 17 s on 4 vCPUs (AMD EPYC).", "r²SCAN single point with band energies (16 atoms, 45 k-points, bands at 106 k-points): 15 s on 16 vCPUs (AMD EPYC).", "r²SCAN single point with band energies (16 atoms, 45 k-points, bands at 6 k-points): 14 s on 4 vCPUs (AMD EPYC).", "Together these used 14 vCPU-minutes."]}}